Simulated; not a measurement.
{"formula": "Sn2IBr3", "space_group": "C2/m", "property": "one free layer's structure and bands, and the energy to peel it off the crystal", "method": {"name": "r²SCAN+rVV10, with HSE06 for the gap that is marked so", "program": "dft", "known_error": "In our tests its exfoliation energies lay within the wide scatter of measurements for three crystals and 35% under the one measurement for a fourth, the gaps of 11 monolayers were on average a fifth narrower than tunnelling spectra give on a substrate (which itself narrows them), and the ionisation energies of three dichalcogenides were within 0.15 eV of the usual values on a substrate, so that with the narrow gaps their affinities came out 0.4 to 0.6 eV too large, while wide-gap BN's ionisation energy was 1.5 eV too small. Those tests were all without HSE06."}, "notes": ["The layer's other figures leave out spin–orbit coupling.", "The layer was relaxed with about 14 Å of vacuum between its images, keeping its symmetry, and wasn't tested for distortions or unstable vibrations. Its cell is converged to about 0.3% by its stress, with any steps made between relaxations in fixed cells.", "The space group and the ground state are the bulk crystal's, as are the sizes of the errors in the later notes, though their warnings about the method hold for the layer too.", "The remaining notes are on the crystal's structure and ground state.", "The gap of a halide in r²SCAN+rVV10 is typically 25 to 35% too narrow, by our tests.", "With spin–orbit coupling a gap in r²SCAN+rVV10 is usually too narrow, so it needn't be nearer the real one than the gap without."], "caution": "Some of these results are doubtful; see the notes after them.", "structure": {"free_layer": {"layer_group_in_its_standard_setting": "p2_1/m11", "cell": {"a": 4.309, "b": 15.996, "gamma": 90.0}, "columns": ["element", "x", "y", "height_Å"], "atoms": [["Sn", 0.25, 0.3817, -0.187], ["Sn", 0.75, 0.1198, -0.048], ["Sn", 0.25, 0.8802, 0.048], ["Sn", 0.75, 0.6183, 0.187], ["I", 0.25, 0.1888, -1.952], ["I", 0.75, 0.8112, 1.952], ["Br", 0.75, 0.4883, -1.648], ["Br", 0.75, 0.9763, -1.597], ["Br", 0.25, 0.6896, -1.374], ["Br", 0.75, 0.3104, 1.374], ["Br", 0.25, 0.0237, 1.597], ["Br", 0.25, 0.5117, 1.648]], "relaxed_in": "r²SCAN+rVV10"}, "bulk_crystal": {"cell": {"a": 17.872, "b": 4.354, "c": 12.413, "beta": 120.29}, "sites": [["Sn", "4i", 0.1228, 0, 0.422], ["Sn", "4i", 0.3642, 0, 0.1458], ["I", "4i", 0.4422, 0, 0.792], ["Br", "4i", 0.0823, 0, 0.6653], ["Br", "4i", 0.1635, 0, 0.0334], ["Br", "4i", 0.2693, 0, 0.3916]], "relaxed_in": "r²SCAN+rVV10", "starting_structure": "a calculated one from the Alexandria database"}}, "values": {"exfoliation_energy_meV_per_Å2": 12.4, "exfoliation_energy_meV_per_atom": 71, "exfoliation_energy_without_relaxing_the_layer_meV_per_Å2": 15.0, "layer_band_gap_eV": 2.46, "layer_gap_is_direct": true, "layer_valence_top_at": "Γ", "layer_conduction_bottom_at": "Γ", "layer_band_gap_hse06_eV": 2.9, "layer_band_gap_with_spin_orbit_eV": 2.35, "layer_ionisation_energy_eV": 6.38, "layer_electron_affinity_eV": 3.92, "layer_magnetic_order": "none", "layer_thickness_between_outermost_nuclei_Å": 3.9, "layer_strain_when_freed_percent": {"least": -1.0, "greatest": 1.2}, "layer_spacing_in_the_crystal_Å": 6.06, "shortest_contact_between_layers_Å": 3.44}, "ground_state": {"method": "r²SCAN+rVV10", "program": "dft", "energy_above_hull_meV_per_atom": 34, "magnetic_order": "none"}, "notes_on_the_results": {"notes": ["The layer changes its shape when it's freed, with atoms moving by up to 0.9 Å.", "Where the edges lie is less sure than the gap, since other valleys may come close.", "In HSE06, by the DFT code, at the same positions and without spin–orbit coupling, the layer's gap is 2.90 eV, direct or nearly so. The crystal's gap in HSE06 is 2.76 eV.", "In the DFT code's r²SCAN+rVV10, the layer's gap is 2.35 eV with spin–orbit coupling and 2.46 eV without.", "The shortest contact between the crystal's layers is Sn–Br, which may be partly a chemical bond, unlike those in the van der Waals crystals of our tests.", "The remaining notes are on the crystal's structure and ground state.", "The crystal's relaxation moved far from the starting structure."]}, "run_times": {"this_property": ["r²SCAN+rVV10 single point, 20 runs (12 atoms): from 13 s to 31 s (both of those: 60 k-points) on 4 vCPUs, summing to 5.7 min.", "r²SCAN+rVV10 single point (12 atoms, 60 k-points): 15 s on 16 vCPUs (Intel Xeon).", "r²SCAN+rVV10 relaxation in a fixed cell, 5 runs (12 atoms, 12 k-points, cell with vacuum): from 9 s to 24 s (both of those: 6 steps) on 16 vCPUs, summing to 80 s.", "r²SCAN+rVV10 single point with band energies, 4 runs (12 atoms, cell with vacuum): from 8 s (8 k-points, bands at 16 k-points) to 18 s (12 k-points, bands at 16 k-points) on 16 vCPUs, summing to 48 s.", "HSE06 single point (12 atoms, 4 k-points, cell with vacuum): 9 s on 32 vCPUs (AMD EPYC).", "HSE06 single point with band energies (12 atoms, 24 k-points, bands at 2 k-points): 25 s on 16 vCPUs (Intel Xeon).", "r²SCAN+rVV10+SOC single point with band energies, 2 runs (12 atoms, 6 k-points, cell with vacuum): 15 s (with a search for the band edges over many further k-points) and 47 s (bands at 14 k-points) on 16 vCPUs.", "Together these used 89 vCPU-minutes."]}}